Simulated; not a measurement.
{"formula": "PdAu2Ge4", "space_group": "P2/m", "property": "Bader charges", "method": {"name": "r²SCAN, with Bader's analysis of the density", "program": "our DFT code", "known_error": "In our tests on over 100 crystals, our DFT code's and VASP's mean charges of an element differed by 0.01 e in the median, and by about 0.3 e at most, in perchlorates, where our DFT code's match a calculation with all the electrons."}, "notes": ["Sites are numbered by element in the order of the structure's list, and are given only where an element's atoms differ by 0.05 e or more.", "A Bader charge is not an oxidation state: in a salt it's usually smaller, and in an alloy it also counts how the atoms share the space.", "Our own script averages the atoms' charges, and gives any maximum of the density on a bond between two like atoms of a non-metal or metalloid to those atoms.", "Electrons between the atoms, as in an electride, count as an atom's unless the density has a maximum there.", "The values leave out spin–orbit coupling."], "structure": {"cell": {"a": 4.747, "b": 4.156, "c": 7.321, "beta": 106.75}, "sites": [["Pd", "1a", 0, 0, 0], ["Au", "2n", 0.294, 0.5, 0.6053], ["Ge", "2m", 0.4296, 0, 0.8173], ["Ge", "2n", 0.1275, 0.5, 0.2225]], "relaxed_in": "r²SCAN", "starting_structure": "a calculated one from the Alexandria database"}, "values": {"mean_charges_e": {"Pd": -0.52, "Au": -0.5, "Ge": 0.38}, "charges_of_unlike_sites_e": {"Ge1": 0.35, "Ge2": 0.42}, "mean_basin_volumes_Å3": {"Pd": 19.1, "Au": 23.8, "Ge": 17.9}}, "ground_state": {"method": "r²SCAN", "program": "our DFT code", "energy_above_hull_meV_per_atom": 128, "magnetic_order": "none"}, "run_times": {"this_property": ["Our DFT code, r²SCAN single point with Bader charges (7 atoms, 640 k-points): 12 s on 16 vCPUs (AMD EPYC)."]}}